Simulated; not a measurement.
{"formula": "PbTiS3", "space_group": "Pnma", "property": "orbital make-up of the electronic states", "method": {"name": "r²SCAN, with Löwdin's projections of the states", "program": "our DFT code", "known_error": "In our tests on 61 crystals, our DFT code and VASP agreed within 0.05 eV on a centre and 1 point on a share nine times in ten, but another choice of orbitals often changes a share by 10 to 60% of itself, and typically moves a centre by 0.1 eV, or by 0.3 for an early metal's d and 0.7 for a metal's p."}, "notes": ["Our DFT code projects the states on free atoms' orbitals, made orthogonal by Löwdin's method, and our own script averages over energy, so counts and shares are approximate.", "A shell's centre is the mean energy of the middle 80% of its filled states, over all its element's atoms, and its marks are the means around their 10% and 90% points. Its count includes its share of the bonds, so a formally empty shell has one too.", "Energies are from the valence-band top, and states are counted down to −17 eV. A shell may have gaps between its marks, so its centre is a mean and needn't be a level. Weight in a distant band can pull a mark far out, and the centre too.", "The shares of the highest filled and the lowest empty state are means over any states that are degenerate with them. Those within 0.3 eV can differ, since a flatter band nearby can outweigh that state.", "The rest of the states lies in shells that aren't named, such as most elements' outer s, or in no orbital, as between the atoms. Most metals' empty p shells aren't projected on, so their neighbours' counts and shares take in part of that weight.", "These states are calculated without spin–orbit coupling, which would split Pb 6p."], "caution": "The crystal's structure or ground state is in some doubt; see the notes after the results.", "structure": {"cell": {"a": 8.857, "b": 3.634, "c": 13.735}, "sites": [["Pb", "4c", 0.0185, 0.25, 0.173], ["Ti", "4c", 0.1608, 0.25, 0.5492], ["S", "4c", 0.0125, 0.25, 0.3987], ["S", "4c", 0.1778, 0.25, 0.9909], ["S", "4c", 0.2594, 0.25, 0.7108]], "relaxed_in": "r²SCAN", "starting_structure": "a calculated one from the Alexandria database"}, "values": {"filled_shells": {"Pb 6s": {"electrons_per_atom": 1.9, "centre_eV": -7.0, "lower_mark_eV": -10.0, "upper_mark_eV": -1.7}, "Pb 6p": {"electrons_per_atom": 1.5, "centre_eV": null, "lower_mark_eV": null, "upper_mark_eV": -1.4}, "Ti 3d": {"electrons_per_atom": 2.5, "centre_eV": null, "lower_mark_eV": null, "upper_mark_eV": -1.4}, "S 3p": {"electrons_per_atom": 4.6, "centre_eV": -2.56, "lower_mark_eV": -4.6, "upper_mark_eV": -0.9}}, "shares_within_0.3_eV_of_the_valence_band_top_percent": {"S 3p": 84, "Pb 6s": 7, "Ti 3d": 5, "Pb 6p": 2, "the rest": 2}, "shares_within_0.3_eV_of_the_conduction_band_bottom_percent": {"Ti 3d": 80, "S 3p": 10, "Pb 6p": 5, "the rest": 5}, "shares_of_the_highest_filled_state_percent": {"S 3p": 78, "Pb 6s": 12, "Ti 3d": 7, "Pb 6p": 1, "the rest": 1}, "shares_of_the_lowest_empty_state_percent": {"Ti 3d": 82, "S 3p": 10, "Pb 6p": 2, "the rest": 7}}, "ground_state": {"method": "r²SCAN", "program": "our DFT code", "energy_above_hull_meV_per_atom": 14, "magnetic_order": "none"}, "notes_on_the_results": {"notes": ["Part of Pb 6p lies far down, among the s bands, which pull its lower mark down to −12.6 eV, and can pull its centre too, which comes out at −4.49 eV, so neither is given as a value.", "Part of Ti 3d lies far down, among the s bands, which pull its lower mark down to −7.7 eV, and can pull its centre too, which comes out at −2.92 eV, so neither is given as a value.", "The remaining notes are on the crystal's structure and ground state.", "Spin–orbit coupling narrows the gap in r²SCAN little, if at all. In our tests on such compounds of Pb, Bi or Po, that gap was typically 20 to 30% narrower than HSE06's, which may itself be too wide."]}, "run_times": {"this_property": ["Our DFT code, r²SCAN single point with density of states (20 atoms, 96 k-points, 420-point k-mesh for the density of states): 52 s on 16 vCPUs (Intel Xeon)."]}}